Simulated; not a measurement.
{"material": "amorphous SiO₂/largely crystalline HfO₂ with an oxide layer of 75% Sm and 25% Ga", "family": "dipole layers between amorphous silica and largely crystalline hafnia", "design": {"dopant": "Sm", "codopant": "Ga", "share": 25}, "added_cations_1e14_per_cm2": {"Ga": 1.81, "Sm": 5.44}, "method": "Learned potentials made this structure. NEP89 quenched the two films, and PET-MAD relaxed them, and then, with every mass set to 25 u, melted the middle of the stack at 5000 K, held it at 3200 K for 4.5 ps, cooled it to 1400 K in 9 ps and then to 100 K, and relaxed it. r²SCAN in our DFT code at 500 eV (PAW, Γ point, dipole correction) then relaxed it for up to 12 steps, towards 0.12 eV/Å. Atoms tagged 0 stayed where the potentials put them, and those tagged 2 moved as one body. The undoped stacks' and crystalline oxides' values were calculated beforehand in our DFT code, with the same PAW files. A threshold shift is the vacuum step of a blank, which is the same stack with a layer of HfO₂, less this stack's. The learned potential is poor for open 4f shells, so it melted Y in place of Sm, and only the DFT relaxation tells the two apart. There Sm is trivalent, with its 4f electrons held in the core, so their levels are left out of the gap.", "check_against_measurements": "This method missed its check: for six elements, differences between mean shifts were 0.32 V off, where 0.25 was allowed and predicting no change gives 0.44. That supports a large change's direction, and not its size. The other quantities are unchecked. No measured shift was compared for Ga. No measured shift was compared for Sm.", "limits": "There is no silicon channel, gate metal or fixed charge, and the layer was put at the interface by hand. The potentials have no explicit long-range electrostatics. PET-MAD's energies favour large dipoles more than r²SCAN's do, so it probably exaggerates differences between layers. The slab's free faces can set its gap. The melt's height is fixed by an assumed volume for each oxide, which the added thickness mostly repeats.", "note": "This is one small glass. Its step scatters from glass to glass by 0.6 to 1.2 V, depending on the layer, so only the mean of many is a prediction. A state's shares are as our DFT code divides it among the atoms, and another division would give other shares.", "caution": "Some of these results are doubtful; see the notes after them.", "zero_of_the_shifts": "The blank only adds HfO₂ to HfO₂, which should shift nothing, yet its vacuum step lies 0.26 ± 0.05 V from that of the stack with no layer, for an unknown cause. So the zero of these shifts is unsure by about that much, and those from the blank were mostly more negative than the measured ones.", "threshold_shift_of_all_cells_V": {"mean": -0.354, "standard_error": 0.072, "cells": 126, "mean_from_the_stack_with_no_layer": -0.102}, "r2SCAN": {"vacuum_step_hafnia_less_silica_eV": -1.56, "slab_gap_eV": 4.347, "highest_filled_state_shares": {"O": 0.95, "Si": 0.0, "Hf": 0.05, "Ga": 0.0, "Sm": 0.0}, "lowest_empty_state_shares": {"O": 0.41, "Si": 0.0, "Hf": 0.57, "Ga": 0.0, "Sm": 0.02}, "threshold_shift_V": 0.584, "largest_force_left_eV_per_angstrom": 0.431, "dopants": {"Ga": {"effective_coordination_number": 4.09, "oxygen_bond_angstrom": 1.879, "share_of_its_oxygens_on_Si": 0.67, "share_of_its_oxygens_on_Hf": 0.56}, "Sm": {"effective_coordination_number": 5.77, "oxygen_bond_angstrom": 2.37, "share_of_its_oxygens_on_Si": 0.3, "share_of_its_oxygens_on_Hf": 0.77}}, "Si_O_Si_bridges": 41, "oxygens_on_one_Si": 14, "O_O_bonds": 0}, "structure_from_the_learned_potentials": {"cell_angstrom": [10.5, 10.5, 29.0], "elements": "O O O O O O Si O Si Si Si O O O O O Si Si Si O O O O O O Si Si Si O O O Si O O O O Si O O O O Si O O O O Si Si O O Si Si O O Si O O O O O Si Si Si Si O O O Si O O O Si O O Hf O O Hf O Hf O O O Hf O Hf O O O O Hf O Hf Hf Hf Hf O O O O O O Hf O O O Hf O Hf O O O O Hf O O Hf Hf O O O Hf O O Hf O Hf O O O Hf Hf O O O Hf Hf O O O O Hf O O Ga Sm Sm O O O Sm O O O Sm Sm O O O O O Ga O Sm", "tags": "10111001101101000101001001100010000101111001000010001111001111100101010121112212222122111221211121121122211112112222121221122112211122122111222111111111111111111111", "positions_angstrom": [[8.329, 2.726, 9.559], [5.072, 6.774, 6.316], [4.26, 7.222, 9.663], [1.375, 0.519, 12.148], [9.66, 9.476, 11.732], [7.881, 7.636, 5.978], [1.552, 8.604, 6.321], [6.146, 8.731, 10.606], [3.192, 5.959, 9.476], [4.148, 9.952, 6.153], [5.618, 1.152, 10.521], [1.57, 6.356, 9.524], [2.979, 3.093, 6.223], [10.449, 10.334, 15.906], [3.766, 5.393, 8.045], [9.77, 1.144, 8.41], [4.413, 2.364, 6.454], [5.979, 9.351, 12.098], [8.202, 1.289, 8.814], [3.487, 4.758, 10.496], [1.189, 4.68, 7.804], [5.832, 3.13, 6.146], [1.523, 8.438, 12.265], [2.469, 7.542, 7.185], [9.342, 5.638, 5.257], [8.87, 9.365, 13.146], [9.586, 0.986, 15.203], [9.357, 4.074, 5.704], [6.7, 7.83, 8.17], [0.802, 9.751, 7.184], [9.789, 4.954, 9.717], [0.252, 5.694, 8.666], [4.373, 0.968, 5.606], [9.897, 6.681, 7.665], [2.63, 5.498, 5.722], [6.63, 6.192, 10.252], [3.447, 0.871, 8.607], [5.415, 2.754, 10.667], [0.786, 9.863, 9.809], [5.422, 4.786, 12.207], [7.462, 6.3, 12.87], [7.42, 2.819, 6.426], [1.883, 1.278, 8.424], [3.321, 3.001, 12.353], [0.444, 3.66, 5.616], [4.423, 2.023, 8.042], [1.805, 4.212, 6.348], [0.62, 0.262, 8.424], [5.894, 0.466, 11.965], [3.784, 10.035, 7.746], [9.432, 7.019, 6.125], [6.34, 7.835, 6.592], [4.682, 8.786, 12.816], [7.945, 4.287, 11.544], [5.889, 7.502, 9.608], [2.964, 6.168, 16.233], [8.34, 2.939, 5.018], [7.462, 1.465, 7.359], [2.765, 6.539, 13.62], [4.138, 0.585, 10.052], [4.37, 3.768, 11.453], [6.792, 5.462, 11.682], [3.749, 5.896, 14.785], [3.541, 6.37, 6.77], [8.438, 3.956, 7.102], [6.964, 0.642, 9.663], [2.795, 9.296, 5.448], [9.118, 3.71, 10.519], [5.598, 9.187, 6.028], [10.062, 2.978, 11.584], [0.24, 7.899, 5.581], [0.76, 9.725, 11.456], [7.789, 3.23, 21.964], [4.725, 7.976, 17.637], [2.813, 8.178, 17.001], [8.204, 6.664, 17.83], [7.788, 10.232, 21.964], [3.95, 1.477, 22.461], [9.891, 4.395, 17.512], [1.285, 6.726, 23.556], [7.832, 1.479, 23.921], [10.317, 6.728, 22.162], [10.316, 3.228, 22.164], [4.834, 6.633, 19.364], [2.58, 4.976, 23.932], [1.285, 3.226, 23.557], [3.96, 4.302, 14.876], [7.972, 5.249, 15.225], [9.17, 1.463, 20.278], [7.832, 4.978, 23.919], [6.539, 3.225, 23.551], [2.547, 9.516, 18.478], [9.202, 4.977, 22.449], [2.593, 3.27, 19.649], [4.564, 4.007, 16.784], [8.23, 10.299, 19.848], [0.139, 1.476, 23.977], [1.067, 4.76, 19.478], [0.393, 6.411, 15.646], [5.393, 1.475, 23.982], [7.495, 8.093, 15.657], [8.321, 9.662, 17.929], [1.285, 10.225, 23.557], [0.138, 4.978, 23.978], [2.539, 6.73, 21.975], [9.118, 5.025, 20.34], [0.673, 6.799, 13.772], [6.484, 5.5, 19.964], [6.8, 1.634, 17.361], [10.315, 10.226, 22.166], [0.816, 7.558, 17.846], [3.899, 1.707, 20.358], [5.063, 10.226, 22.169], [6.539, 6.725, 23.55], [2.58, 1.48, 23.933], [5.392, 8.475, 23.982], [7.756, 4.778, 17.14], [9.202, 1.477, 22.449], [7.799, 3.176, 18.529], [2.537, 3.231, 21.974], [7.79, 6.73, 21.964], [8.065, 6.732, 19.856], [3.957, 8.325, 20.366], [2.58, 8.479, 23.931], [3.952, 8.476, 22.459], [9.217, 8.457, 20.332], [1.272, 5.477, 17.521], [5.392, 4.976, 23.982], [7.831, 8.478, 23.918], [1.004, 2.212, 19.34], [6.622, 8.638, 17.351], [9.909, 3.393, 19.341], [0.138, 8.475, 23.979], [5.063, 3.226, 22.169], [5.714, 10.409, 17.17], [6.539, 10.225, 23.551], [9.203, 8.476, 22.448], [2.856, 6.587, 18.698], [6.578, 0.865, 19.471], [6.529, 8.149, 19.432], [5.064, 6.725, 22.167], [3.95, 4.976, 22.46], [2.537, 10.232, 21.975], [4.071, 4.765, 20.272], [6.928, 6.729, 14.554], [4.428, 10.339, 19.31], [1.314, 2.498, 12.762], [6.418, 3.282, 16.212], [8.399, 1.498, 16.192], [5.131, 6.713, 14.797], [1.729, 7.953, 19.932], [2.681, 3.902, 17.655], [7.314, 8.966, 12.935], [9.665, 8.2, 13.997], [6.034, 3.287, 20.065], [9.714, 8.37, 16.392], [4.98, 2.549, 18.157], [5.673, 5.423, 17.588], [8.86, 0.29, 13.89], [10.277, 2.344, 14.52], [2.598, 8.811, 15.141], [3.056, 8.502, 13.401], [0.144, 5.082, 13.138], [8.949, 3.99, 13.661]]}, "structure_after_r2SCAN": {"cell_angstrom": [10.5, 10.5, 29.0], "elements": "O O O O O O Si O Si Si Si O O O O O Si Si Si O O O O O O Si Si Si O O O Si O O O O Si O O O O Si O O O O Si Si O O Si Si O O Si O O O O O Si Si Si Si O O O Si O O O Si O O Hf O O Hf O Hf O O O Hf O Hf O O O O Hf O Hf Hf Hf Hf O O O O O O Hf O O O Hf O Hf O O O O Hf O O Hf Hf O O O Hf O O Hf O Hf O O O Hf Hf O O O Hf Hf O O O O Hf O O Ga Sm Sm O O O Sm O O O Sm Sm O O O O O Ga O Sm", "tags": "10111001101101000101001001100010000101111001000010001111001111100101010121112212222122111221211121121122211112112222121221122112211122122111222111111111111111111111", "positions_angstrom": [[8.27, 2.737, 9.562], [5.072, 6.774, 6.316], [4.315, 7.168, 9.683], [1.357, 0.522, 12.217], [9.523, 9.659, 11.616], [7.881, 7.636, 5.978], [1.552, 8.604, 6.321], [6.146, 8.752, 10.584], [3.214, 5.935, 9.493], [4.148, 9.952, 6.153], [5.643, 1.185, 10.476], [1.587, 6.324, 9.537], [2.979, 3.093, 6.223], [10.198, 10.702, 15.84], [3.766, 5.393, 8.045], [9.77, 1.144, 8.41], [4.413, 2.364, 6.454], [5.883, 9.414, 12.032], [8.202, 1.289, 8.814], [3.502, 4.734, 10.521], [1.189, 4.68, 7.804], [5.832, 3.13, 6.146], [1.36, 8.503, 12.188], [2.469, 7.542, 7.185], [9.342, 5.638, 5.257], [8.769, 9.501, 13.037], [9.411, 1.275, 14.984], [9.357, 4.074, 5.704], [6.7, 7.83, 8.17], [0.802, 9.751, 7.184], [9.69, 5.04, 9.663], [0.252, 5.694, 8.666], [4.373, 0.968, 5.606], [9.897, 6.681, 7.665], [2.63, 5.498, 5.722], [6.752, 6.242, 10.302], [3.447, 0.871, 8.607], [5.457, 2.785, 10.59], [0.776, 9.886, 9.802], [5.518, 4.786, 12.173], [7.481, 6.226, 12.997], [7.42, 2.819, 6.426], [1.883, 1.278, 8.424], [3.494, 2.997, 12.431], [0.444, 3.66, 5.616], [4.423, 2.023, 8.042], [1.805, 4.212, 6.348], [0.62, 0.262, 8.424], [5.964, 0.525, 11.926], [3.784, 10.035, 7.746], [9.432, 7.019, 6.125], [6.34, 7.835, 6.592], [4.503, 8.966, 12.65], [8.085, 4.283, 11.623], [5.931, 7.486, 9.622], [3.191, 6.872, 16.229], [8.34, 2.939, 5.018], [7.462, 1.465, 7.359], [2.748, 6.914, 13.609], [4.151, 0.598, 10.051], [4.451, 3.77, 11.454], [6.906, 5.452, 11.703], [3.816, 6.424, 14.753], [3.541, 6.37, 6.77], [8.438, 3.956, 7.102], [6.96, 0.613, 9.623], [2.795, 9.296, 5.448], [9.162, 3.718, 10.466], [5.598, 9.187, 6.028], [10.359, 2.963, 11.154], [0.24, 7.899, 5.581], [0.656, 9.829, 11.428], [7.911, 4.3, 22.016], [4.946, 8.754, 17.56], [3.001, 8.932, 16.919], [8.315, 7.661, 17.889], [7.91, 11.301, 22.017], [4.072, 2.546, 22.513], [10.04, 5.289, 17.583], [1.406, 7.795, 23.608], [7.954, 2.548, 23.973], [10.438, 7.797, 22.214], [10.438, 4.297, 22.216], [4.95, 7.652, 19.423], [2.701, 6.046, 23.984], [1.407, 4.295, 23.609], [3.939, 4.827, 14.947], [8.308, 6.252, 15.408], [9.253, 2.503, 20.355], [7.954, 6.047, 23.972], [6.661, 4.294, 23.603], [2.657, 10.331, 18.3], [9.324, 6.046, 22.501], [2.648, 4.341, 19.826], [4.751, 4.748, 16.779], [8.298, 11.343, 19.904], [0.26, 2.545, 24.029], [1.188, 5.793, 19.535], [0.656, 6.801, 15.545], [5.514, 2.544, 24.034], [7.409, 8.836, 15.627], [8.207, 11.034, 17.92], [1.407, 11.294, 23.609], [0.26, 6.047, 24.03], [2.66, 7.799, 22.027], [9.231, 6.067, 20.369], [0.644, 6.886, 13.614], [6.604, 6.58, 20.079], [7.012, 2.374, 17.339], [10.437, 11.295, 22.218], [1.007, 8.257, 17.684], [4.056, 2.843, 20.369], [5.185, 11.295, 22.221], [6.661, 7.794, 23.602], [2.701, 2.549, 23.986], [5.514, 9.544, 24.034], [7.856, 5.69, 17.25], [9.324, 2.546, 22.501], [7.993, 4.018, 18.509], [2.659, 4.3, 22.026], [7.912, 7.799, 22.016], [8.166, 7.776, 19.924], [4.059, 9.331, 20.375], [2.702, 9.548, 23.983], [4.073, 9.545, 22.512], [9.342, 9.511, 20.349], [1.49, 6.239, 17.494], [5.514, 6.045, 24.034], [7.953, 9.547, 23.971], [1.109, 3.215, 19.471], [6.763, 9.587, 17.339], [10.006, 4.377, 19.434], [0.26, 9.544, 24.031], [5.185, 4.295, 22.221], [5.732, 11.287, 17.13], [6.661, 11.294, 23.603], [9.325, 9.545, 22.501], [3.05, 7.502, 18.661], [6.64, 1.867, 19.568], [6.687, 9.21, 19.429], [5.185, 7.794, 22.22], [4.072, 6.045, 22.513], [2.659, 11.301, 22.027], [4.171, 5.836, 20.363], [7.036, 7.411, 14.423], [4.473, 11.428, 19.198], [1.323, 2.692, 12.701], [6.752, 4.214, 16.169], [8.192, 2.147, 15.664], [5.264, 7.098, 14.697], [1.775, 8.852, 19.878], [2.949, 4.749, 17.827], [7.207, 8.928, 12.937], [9.584, 8.314, 13.834], [6.124, 4.279, 20.034], [9.756, 8.58, 16.192], [5.176, 3.197, 17.957], [5.828, 6.084, 17.793], [8.705, 0.435, 13.744], [10.23, 2.532, 14.343], [2.676, 9.427, 15.03], [2.869, 8.906, 13.303], [0.052, 5.11, 13.269], [8.623, 4.279, 14.113]]}, "notes_on_the_results": {"known_limit": "Where our DFT code holds a lanthanide's 4f shell in the core, it uses pslibrary's PAW files with an added f projector. That projector was set by agreement with VASP, so a repeat in VASP isn't wholly independent. "}, "run_times": ["melt and quench of 2 cells with the learned potential PET-MAD, 64 runs (164 atoms): 3,313 to 5,301 s each on 4 vCPUs (AMD EPYC, Intel Xeon).", "r²SCAN relaxation in our DFT code, 128 runs (164 atoms): 157 to 1,051 s each on 16 vCPUs (AMD EPYC, Intel Xeon).", "HSE06 single point in our DFT code, 4 runs (164 atoms): 526 to 1,251 s each on 16 vCPUs (AMD EPYC, Intel Xeon)."]}